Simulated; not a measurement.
{"formula": "Ca3SiO", "space_group": "Imma", "property": "point defect", "of": {"defect": "N on Si's site"}, "method": {"name": "HSE06 supercell at one k-point, with the atoms held where r²SCAN left them after a search in PBEsol, and corrected for its size", "program": "VASP 6.6.1, with our DFT code for the band gap and the permittivities, and pydefect 0.10.1 for the correction", "known_error": "Twenty donors' levels were 0.13 eV from measured ones on average, but the eight deeper than 0.1 eV were 0.3 off and the worst 1.2."}, "notes": ["Only the nearest neighbours are listed, so longer bonds may be left out.", "The remaining notes are on the crystal's structure and ground state.", "A measured crystal that otherwise matches it is reported with a distortion to a lower symmetry, which the calculated one lacks."], "caution": "Some of these results are doubtful; see the notes after them.", "values": {"host_band_gap_eV": 0.59, "stable_charges": [1, 0], "transition_levels": [{"charges": "+1/0", "above_valence_band_eV": 0.5, "below_conduction_band_eV": 0.09}]}, "structure": {"cell": {"a": 6.636, "b": 9.387, "c": 6.659}, "sites": [["Ca", "4e", 0, 0.25, 0.0361], ["Ca", "8g", 0.25, 0.5184, 0.25], ["Si", "4e", 0, 0.25, 0.501], ["O", "4a", 0, 0, 0]], "relaxed_in": "r²SCAN", "starting_structure": "a calculated one from the Materials Project"}, "ground_state": {"method": "r²SCAN", "program": "our DFT code", "energy_above_hull_meV_per_atom": 0, "magnetic_order": "none"}, "notes_on_the_results": {"notes": ["Charges from +1 to −1 were calculated, in a supercell of 60 atoms whose images lie 11.5 Å apart. There, at one mean-value k-point, away from Γ, VASP relaxed ten defect structures with PBEsol, and then, with r²SCAN, the best at each charge that the defect held. A relaxation stops, often at its first step in the second functional, once it is predicted to gain under 4 meV more in the first or 8 meV in the second, and that gain is counted. One that runs out of steps may have up to 50 meV left. The size correction (after Kumagai and Oba) uses a static permittivity of 28 to 32 by axis, from our DFT code's perturbation theory with r²SCAN. That functional gives this crystal a direct gap of only 0.30 eV, so the permittivity is a rough one, from a coarse k-mesh that avoids the points of high symmetry.", "VASP then ran HSE06 on three of the defect's structures and on the perfect cell, with the atoms held. Those are the states that were stable in r²SCAN or might become so, and the hybrid hasn't tested any other charge. The valence-band top is the perfect cell's highest level, moved by r²SCAN's step from its k-point to the true top, and the gap of 0.6 eV is HSE06's by our DFT code.", "As the Fermi level rises through the gap, the defect's charge goes from +1 to 0. (+1/0) lies 0.50 eV above the valence-band top and 0.09 eV below the conduction-band bottom. No negative state was found to be stable in the gap (though the crossing (0/−1) lies only 0.34 eV inside the conduction band).", "Counting from the valence-band top, the study from r²SCAN's energies, in the same gap, has (+1/0) at 0.46 eV.", "At a charge of +1, it has 5 Ca at 2.44 to 2.47 Å, where Si had 12 Ca at 3.10 to 3.56 Å (of which 7 Ca are now 3.86 to 4.45 Å away), and lies 1.2 Å off the site. At a charge of 0, with one unpaired electron and 44% of the atoms' spin on one N, it has 5 Ca at 2.34 to 2.39 Å, where Si had 12 Ca at 3.10 to 3.56 Å (of which 7 Ca are now 3.93 to 4.61 Å away), and lies 1.4 Å off the site.", "The remaining notes are on the crystal's structure and ground state.", "In r²SCAN, a gap as narrow as this crystal's is often half the real one, or less."]}, "run_times": {"this_property": ["Our DFT code, r²SCAN single point (10 atoms, 48 k-points): 4 s on 4 vCPUs (AMD EPYC).", "Our DFT code, HSE06 single point (10 atoms, 4×4×4 k-mesh): 19 s on 16 vCPUs (AMD EPYC).", "Our DFT code, r²SCAN single point with band energies (10 atoms, 108 k-points, bands at 4 k-points): 10 s on 4 vCPUs (AMD EPYC).", "Our DFT code, r²SCAN DFPT permittivity and Born charges with their ground state (10 atoms, 48 k-points): 64 s on 16 vCPUs (AMD EPYC).", "Our DFT code, r²SCAN DFPT Γ-point phonons with their ground state (10 atoms, 48 k-points): 5.3 min on 16 vCPUs (AMD EPYC).", "pydefect, finite-size charge corrections, 11 runs: 1 to 3 s each on 4 vCPUs (AMD EPYC), summing to 20 s.", "Its runs, timed or not, include those on the perfect crystal, and the semilocal search for the defect's structures."]}}